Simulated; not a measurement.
{"formula": "LaPdIn2", "space_group": "Cmcm", "property": "surface energy and work function", "of": {"face": "(0 0 1)", "terminations": ["half a plane of In, with In at 0.77 Å beneath it as cut", "half a plane of In, with LaPd at 1.50 Å beneath it as cut"]}, "method": {"name": "r²SCAN on a slab", "program": "dft", "known_error": "In our r²SCAN tests, work functions were 0.2 eV too low on average and up to 0.7 (37 faces of 16 crystals), and five elements' mean surface energies within 21% of measurement; compounds' are untested."}, "notes": ["The surface stress is rough: in our test on one face of a metal, it went from 0.8 to 1.9 N/m with the mesh and the thickness.", "The cut leaves half of one plane on each side, and a face that ends in a whole plane can have very different values.", "The slab's two sides differ, so its energy and stress are their means, and any pair of numbers is in the order of the terminations.", "The slab is bare and stoichiometric. A learned potential (PET-OMat) chose its cut and starting positions, from which r²SCAN relaxed it, with its middle held. A reconstruction may have been missed, and no other thickness was tried."], "caution": "The crystal's structure or ground state is in some doubt; see the notes after the results.", "values": {"mean_surface_energy_J_per_m2": 1.06, "work_function_eV": [4.25, 3.73], "mean_tensile_surface_stress_averaged_over_directions_N_per_m": 1.5, "outer_atoms_move_out_from_slab_middle_A": [{"In": -0.19}, {"In": -0.14}]}, "structure": {"cell": {"a": 4.679, "b": 10.833, "c": 7.528}, "sites": [["La", "4c", 0, 0.0755, 0.25], ["Pd", "4c", 0, 0.7941, 0.25], ["In", "8f", 0, 0.3596, 0.0512]], "relaxed_in": "r²SCAN", "starting_structure": "a measured one from the Crystallography Open Database", "slab": {"atoms": 32, "thickness_A": 15.1, "surface_cell": {"a": 5.9, "b": 8.87, "gamma": 75.7}}}, "ground_state": {"method": "r²SCAN", "program": "dft", "energy_above_hull_meV_per_atom": 4, "magnetic_order": "none"}, "notes_on_the_results": {"notes": ["The cut breaks 17.8 La–In (3.33 to 3.63 Å), 9.9 Pd–In (2.81 to 2.87 Å) and 7.9 In–In (2.99 to 3.42 Å) bonds per nm², for the two new faces together.", "Another cut of this face gives 1.12 J/m², as the mean of its two sides.", "Another cut of this face gives 1.06 J/m².", "The remaining notes are on the crystal's structure and ground state.", "Learned potentials relaxed some other structures of this formula and put them higher, and DFT didn't calculate them, so one may still be lower."]}, "run_times": {"this_property": ["The learned potential PET-OMat, first guess at the structure, which DFT may not use (8 atoms): 8 s on 4 vCPUs (AMD EPYC).", "The learned potential PET-OMat, screening and relaxations of candidate slabs, 3 runs (at most 112 atoms): from 46 s (1 face) to 4.1 min (13 faces) on 16 vCPUs (AMD EPYC), summing to 5.8 min.", "r²SCAN relaxation in a fixed cell, 5 runs (cell with vacuum): from 29 s (16 atoms, 64 k-points, 5 steps) to 1.9 min (32 atoms, 35 k-points, 6 steps) on 16 vCPUs (AMD EPYC), summing to 4.8 min.", "r²SCAN single point, 9 runs: from 18 s (8 atoms, 1,296 k-points) to 2.1 min (32 atoms, 70 k-points, cell with vacuum) on 16 vCPUs (AMD EPYC), summing to 6.6 min.", "Together these used 4.6 vCPU-hours.", "These runs were for 5 cuts of its faces together."]}}